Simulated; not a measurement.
{"formula": "Ni12Ge3Si", "space_group": "P4/mmm", "property": "relaxed structure and formation energy", "method": {"name": "r²SCAN", "program": "dft", "known_error": "On alloys and other crystals with few anions or none in our tests, it missed measured formation enthalpies by 0.05 eV per atom and volumes by 1.5% on average. Its competing phases and elements may have used any of our builds. Put on one zero, their energies agreed within 0.13 meV per atom in nine of ten, but about one magnetic run in fifty ended in another state."}, "notes": ["A learned potential took the relaxation's first steps, and DFT finished it. No distortion of lower symmetry was looked for, except any that an order of spins or orbitals brings, so the crystal may be unstable against one.", "The hull is built from a list of measured and predicted phases of these elements, in the same method. Most of those were relaxed by a learned potential and then loosely by DFT, which in a few left the potential's cell as it was.", "In our tests the cohesive energies of 22 transition metals missed by 0.4 eV per atom on average, and a compound carries its elements' errors in proportion.", "The states at the Fermi level are averaged over about 0.1 eV.", "A label such as Ni1 counts that element's sites, in the structure's order.", "The formation energy is relative to ferromagnetic fcc Ni, diamond Ge and diamond Si.", "Our list of phases has no other structure of this formula, so none was compared."], "structure": {"cell": {"a": 3.516, "c": 14.063}, "sites": [["Ni", "1a", 0, 0, 0], ["Ni", "1b", 0, 0, 0.5], ["Ni", "2g", 0, 0, 0.2526], ["Ni", "4i", 0, 0.5, 0.1263], ["Ni", "4i", 0, 0.5, 0.3796], ["Ge", "1c", 0.5, 0.5, 0], ["Ge", "2h", 0.5, 0.5, 0.2524], ["Si", "1d", 0.5, 0.5, 0.5]], "relaxed_in": "r²SCAN", "before_relaxation": {"source": "a calculated one from the Alexandria database", "space_group": "P4/mmm", "cell": {"a": 3.559, "c": 14.233}, "sites": [["Ni", "1a", 0, 0, 0], ["Ni", "1b", 0, 0, 0.5], ["Ni", "2g", 0, 0, 0.2526], ["Ni", "4i", 0, 0.5, 0.1262], ["Ni", "4i", 0, 0.5, 0.3798], ["Ge", "1c", 0.5, 0.5, 0], ["Ge", "2h", 0.5, 0.5, 0.2525], ["Si", "1d", 0.5, 0.5, 0.5]]}}, "values": {"formation_energy_eV_per_atom": -0.292, "energy_above_hull_meV_per_atom": 1, "cohesive_energy_eV_per_atom": 4.8, "band_gap_eV": 0.0, "states_at_fermi_level_per_eV_per_atom": 0.52, "unenhanced_sommerfeld_coefficient_mJ_per_K2_per_mol_of_atoms": 1.23, "density_g_per_cm3": 9.08, "volume_Å3_per_atom": 10.87, "magnetic_order": "none", "dimensions_of_bonding": 3, "is_polar": false, "nearest_neighbours_Å": {"Ni–Ni": 2.44, "Ni–Si": 2.44, "Ni–Ge": 2.49}, "neighbours": {"Ni1, Ni3 and Ni4": "4 Ge at 2.49 to 2.50 Å and 8 Ni at 2.49 to 2.51 Å [cuboctahedron]", "Ni2": "8 Ni at 2.44 Å and 4 Si at 2.49 Å [cuboctahedron]", "Ni5": "8 Ni (2 at 2.44, 4 at 2.49 and 2 at 2.51 Å), 2 Si at 2.44 Å and 2 Ge at 2.51 Å [cuboctahedron]", "Ge1 and Ge2": "12 Ni at 2.49 to 2.51 Å [cuboctahedron]", "Si": "12 Ni (8 at 2.44 and 4 at 2.49 Å) [cuboctahedron]"}, "shortest_distances_of_other_pairs_Å": {"Ge–Si": 3.48, "Ge–Ge": 3.52, "Si–Si": 3.52}, "lowest_mixture_of_other_formulas": [{"formula": "Ni3Ge", "space_group": "Pm-3m", "share_of_atoms": 0.75, "formation_energy_eV_per_atom": -0.244, "structure_is_from": "the Materials Project"}, {"formula": "Ni3Si", "space_group": "Pm-3m", "share_of_atoms": 0.25, "formation_energy_eV_per_atom": -0.437, "structure_is_from": "the Materials Project"}], "energy_above_that_mixture_meV_per_atom": 1}, "notes_on_the_results": {"notes": ["The relaxed crystal is itself among the listed phases, one from Alexandria.", "No lower state came from starting with parallel spins."]}, "run_times": {"relaxation_and_ground_state": ["The learned potential PET-OMat, first guess at the structure, which DFT may not use (16 atoms): 9 s on 4 vCPUs (AMD EPYC).", "r²SCAN single point, 4 runs (16 atoms): from 12 s (196 k-points, light settings) to 42 s (196 k-points, spin-polarised, light settings) on 4 vCPUs (Intel Xeon), summing to 1.9 min.", "r²SCAN single point (16 atoms, 1,176 k-points): 10 s on 16 vCPUs (AMD EPYC).", "r²SCAN relaxation (16 atoms, 256 k-points, 7 steps): 18 s on 16 vCPUs (Intel Xeon).", "r²SCAN single point with band energies (16 atoms, 256 k-points, bands at 141 k-points): 25 s on 16 vCPUs (Intel Xeon).", "Together these used 23 vCPU-minutes."]}}